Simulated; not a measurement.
{"formula": "BiCu3O2(SeO3)2Cl", "space_group": "Pmmn", "property": "relaxed structure and formation energy", "method": {"name": "r²SCAN+rVV10", "program": "dft", "known_error": "On layered crystals in our tests, it missed measured formation enthalpies by 0.08 eV per atom and volumes by 1.9% on average. Its competing phases and elements may have used any of our builds. Put on one zero, their energies agreed within 0.13 meV per atom in nine of ten, but about one magnetic run in fifty ended in another state."}, "notes": ["A learned potential took the relaxation's first steps, and DFT finished it. No distortion of lower symmetry was looked for, except any that an order of spins or orbitals brings, so the crystal may be unstable against one.", "The values with spin–orbit coupling rest on a further run, with no atom moved and the spins started along c. All the others leave it out. In our tests on four compounds of Pb, formation energies lay 0.12 eV per atom below measured enthalpies on average without the coupling, and 0.03 below with it.", "The hull is built from a list of measured and predicted phases of these elements, in the same method. Most of those were relaxed by a learned potential and then loosely by DFT, which in a few left the potential's cell as it was.", "In our tests the cohesive energies of 22 transition metals missed by 0.4 eV per atom on average, and a compound carries its elements' errors in proportion.", "Without spin–orbit coupling, which lowers free atoms of Tl, Pb, Bi and Po, the cohesive energy is too high.", "A label such as Cu1 counts that element's sites, in the structure's order.", "Our list of phases has no other structure of this formula, so none was compared.", "r²SCAN binds monovalent Cu in oxides too weakly against divalent Cu and the metal, by about 0.1 eV for each Cu atom in our test against measurement. So it makes Cu₂O unstable against CuO and Cu, though the real one is stable.", "Without a U, the gap in r²SCAN+rVV10 of a compound with moments on an open d shell can be several times too narrow.", "r²SCAN+rVV10 can choose the wrong magnetic order, or give one to a crystal that really has none."], "caution": "Some of these results are doubtful; see the notes after them.", "values": {"formation_energy_eV_per_atom": -0.975, "energy_above_hull_meV_per_atom": 0, "cohesive_energy_eV_per_atom": 3.94, "band_gap_eV": 1.05, "gap_is_direct": false, "least_direct_gap_eV": 1.25, "density_g_per_cm3": 5.5, "volume_Å3_per_atom": 14.52, "magnetic_order": "ferromagnetic", "kind_of_order_is_decided_in_this_method": false, "net_moment_μB_per_formula_unit": 3.0, "formation_energy_with_spin_orbit_eV_per_atom": -0.941, "band_gap_with_spin_orbit_eV": 1.03, "dimensions_of_bonding": 2, "is_polar": false, "nearest_neighbours_Å": {"Se–O": 1.69, "Cu–O": 1.92, "Bi–O": 2.27, "Cu–Cl": 3.06}, "neighbours": {"Bi": "8 O (2 at 2.27, 4 at 2.43 and 2 at 2.74 Å)", "Cu1 and Cu2": "4 O at 1.92 to 1.97 Å and 2 Cl at 3.06 to 3.18 Å", "Se": "3 O (1 at 1.69 and 2 at 1.71 Å) [SeO₃ trigonal pyramid]", "Cl": "6 Cu (4 at 3.06 and 2 at 3.18 Å)", "O1": "3 Cu (2 at 1.92 and 1 at 1.93 Å) and 1 Bi at 2.27 Å", "O2": "1 Se at 1.69 Å, 1 Cu at 1.95 Å (Se–O–Cu 126°) and 1 Bi at 2.74 Å", "O3": "1 Se at 1.71 Å, 1 Cu at 1.97 Å (Se–O–Cu 127°) and 1 Bi at 2.43 Å"}, "shortest_distances_of_other_pairs_Å": {"Cu–Cu": 3.15, "Cu–Se": 3.24, "Bi–Cu": 3.27}, "lowest_mixture_of_other_formulas": [{"formula": "CuSeO3", "space_group": "Pbca", "share_of_atoms": 0.667, "formation_energy_eV_per_atom": -0.832, "structure_is_from": "the Materials Project"}, {"formula": "BiOCl", "space_group": "P4/nmm", "share_of_atoms": 0.2, "formation_energy_eV_per_atom": -1.504, "structure_is_from": "the Materials Project"}, {"formula": "CuO", "space_group": "C2/c", "share_of_atoms": 0.133, "formation_energy_eV_per_atom": -0.803, "structure_is_from": "the Materials Project"}], "energy_above_that_mixture_meV_per_atom": -13}, "measured": ["Measured at an unlisted temperature: a = 6.354 Å, b = 9.630 Å and c = 7.220 Å (Pring et al., American Mineralogist 75, 1421, 1990; COD 9001309). The relaxed volume is 1.4% smaller. In the measured cell, the relaxed fractional coordinates put every atom within 0.05 Å of its measured place.", "Measured: density 5.42 g/cm³ (francisite, calculated from X-ray cell).", "Measured: volume 14.73 Å³/atom (diffraction)."], "structure": {"origin_choice": 2, "cell": {"a": 6.296, "b": 9.625, "c": 7.19}, "sites": [["Bi", "2a", 0.25, 0.25, 0.2478], ["Cu", "2a", 0.25, 0.25, 0.7928], ["Cu", "4c", 0, 0, 0], ["Se", "4e", 0.25, 0.5565, 0.6053], ["Cl", "2b", 0.25, 0.75, 0.1437], ["O", "4e", 0.25, 0.1134, 0.9901], ["O", "4e", 0.25, 0.1184, 0.5863], ["O", "8g", 0.0391, 0.5823, 0.7521]], "relaxed_in": "r²SCAN+rVV10", "before_relaxation": {"source": "a measured one from the Crystallography Open Database", "space_group": "Pmmn", "origin_choice": 2, "cell": {"a": 6.354, "b": 9.63, "c": 7.22}, "sites": [["Bi", "2a", 0.25, 0.25, 0.2416], ["Cu", "2a", 0.25, 0.25, 0.7922], ["Cu", "4c", 0, 0, 0], ["Se", "4e", 0.25, 0.557, 0.6096], ["Cl", "2b", 0.25, 0.75, 0.1488], ["O", "4e", 0.25, 0.1113, 0.9941], ["O", "4e", 0.25, 0.1173, 0.5872], ["O", "8g", 0.0409, 0.5836, 0.7552]]}}, "notes_on_the_results": {"notes": ["Another state ties with parallel spins, which are shown by convention.", "Through its 8 O, Bi shares edges with 6 Cu, and corners with 6 Se. Through its 2 Cl and 4 O, each Cu shares edges with 2 Bi and 4 Cu, and corners with 6 Cu (Cu–Cl–Cu 104 to 163°) and 2 Se. Through its 3 O, Se shares corners with 3 Bi and 3 Cu.", "The strongest bonds, judged by their lengths, form layers, and the shortest contact between those is Bi–O at 2.74 Å.", "The formation energy is relative to rhombohedral Bi, fcc Cu, trigonal Se, Cl₂ molecules and O₂ molecules.", "The relaxed crystal is itself among the listed phases, one from the Materials Project, and the Materials Project or the COD lists a sample in its space group.", "The magnetic order is undecided, since the lowest states are too close to rank with confidence.", "The gap depends on the order: in r²SCAN+rVV10 and on the same k-points, another state, with opposed spins and no net moment, has a gap that is 0.07 eV wider.", "The band gap runs from the top of the valence bands at Γ in the majority spin to the bottom of the conduction bands at the zone-boundary point k = (0, 0, 0.5) in the other. The least direct gap within one spin lies at Γ. Here k is in the reciprocal axes of the conventional cell."]}, "run_times": {"relaxation_and_ground_state": ["The learned potential PET-MAD, first guess at the structure, which DFT may not use (30 atoms): 13 s on 4 vCPUs (AMD EPYC).", "r²SCAN+rVV10 single point (30 atoms, 24 k-points, spin-polarised): 8 s on 16 vCPUs (AMD EPYC).", "r²SCAN+rVV10 relaxation, 4 runs (30 atoms, spin-polarised): from 19 s (90 k-points, 2 steps) to 65 s (96 k-points, 5 steps) on 16 vCPUs, summing to 2.2 min.", "r²SCAN+rVV10 single point (30 atoms, 24 k-points, light settings): 22 s on 4 vCPUs (AMD EPYC).", "r²SCAN+rVV10 single point, 19 runs (spin-polarised, light settings): from 10 s (30 atoms, 24 k-points) to 21 s (60 atoms, 12 k-points) on 16 vCPUs (AMD EPYC), summing to 4.6 min.", "r²SCAN+rVV10 relaxation (60 atoms, 48 k-points, spin-polarised, 2 steps): 42 s on 16 vCPUs (AMD EPYC).", "r²SCAN+rVV10 single point with band energies, 2 runs (30 atoms, 96 k-points, spin-polarised): 38 s (bands at 57 k-points) and 39 s (bands at 8 k-points) on 16 vCPUs.", "r²SCAN+rVV10 single point with band energies (30 atoms, 18 k-points, bands at 14 k-points, spin-polarised): 15 s on 16 vCPUs (AMD EPYC).", "r²SCAN+rVV10+SOC single point with band energies (30 atoms, 18 k-points, bands at 14 k-points): 4.5 min on 16 vCPUs (AMD EPYC).", "Together these used 3.7 vCPU-hours."]}}